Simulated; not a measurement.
{"formula": "CoSn4", "space_group": "P3_121", "property": "orbital make-up of the electronic states", "method": {"name": "r²SCAN, with Löwdin's projections of the states", "program": "our DFT code", "known_error": "In our tests on 61 crystals, our DFT code and VASP agreed within 0.05 eV on a centre and 1 point on a share nine times in ten, but another choice of orbitals often changes a share by 10 to 60% of itself, and typically moves a centre by 0.1 eV, or by 0.3 for an early metal's d and 0.7 for a metal's p."}, "notes": ["Our DFT code projects the states on free atoms' orbitals, made orthogonal by Löwdin's method, and our own script averages over energy, so counts and shares are approximate.", "A shell's centre is the mean energy of the middle 80% of its filled states, over all its element's atoms, and its marks are the means around their 10% and 90% points. Its count includes its share of the bonds, so a formally empty shell has one too.", "Energies are from the Fermi level, and states are counted down to −12 eV, or −17 for Sn 5s and Sn 5p. A shell may have gaps between its marks, so its centre is a mean and needn't be a level. Weight in a distant band can pull a mark far out, and the centre too.", "Densities of states are of both spins, and are converged to about 5%, except beside narrow peaks and in dips. Those at the Fermi level are averaged over about 0.1 eV, so beside a steep edge they take in its tail.", "The rest of the states lies in shells that aren't named, such as most elements' outer s, or in no orbital, as between the atoms. Most metals' empty p shells aren't projected on, so their neighbours' counts and shares take in part of that weight.", "These states are calculated without spin–orbit coupling, which would split Sn 5p.", "The remaining notes are on the crystal's structure and ground state.", "r²SCAN puts the magnetic metals Cr, Fe and Co too low in energy beside many of their compounds, so one that has been made can seem unstable, most of all where that element is among its competing phases. r²SCAN puts grey tin, the reference for Sn, about 0.1 eV per atom too far below white tin, the metal (against the real difference in Mehl et al., arXiv:2010.07168). So a metal's formation energy can be about 0.1 eV too high for each Sn atom, as our fit to measured intermetallics also finds, with a wide scatter. That changes its energy above the hull only where elemental Sn is a competing phase."], "caution": "The crystal's structure or ground state is in some doubt; see the notes after the results.", "structure": {"cell": {"a": 6.728, "c": 8.508}, "sites": [["Co", "3a", 0.3123, 0, "1/3"], ["Sn", "3b", 0.0812, 0, "5/6"], ["Sn", "3b", 0.6311, 0, "5/6"], ["Sn", "6c", 0.2453, 0.5021, 0.9232]], "relaxed_in": "r²SCAN", "starting_structure": "a guess, made by putting other elements into another crystal's structure, and relaxing or resizing it with learned potentials"}, "values": {"filled_shells": {"Co 3d": {"electrons_per_atom": 8.0, "centre_eV": -1.6, "lower_mark_eV": -2.9, "upper_mark_eV": -0.8}, "Sn 5s": {"electrons_per_atom": 1.5, "centre_eV": -7.06, "lower_mark_eV": -10.5, "upper_mark_eV": -2.4}, "Sn 5p": {"electrons_per_atom": 2.5, "centre_eV": -3.58, "lower_mark_eV": -8.7, "upper_mark_eV": -0.9}}, "states_at_the_fermi_level_per_eV_per_atom": 0.34, "mean_states_per_eV_per_atom_in_ranges_from_the_fermi_level": {"−1.5 to 0 eV": 0.82, "−0.3 to 0 eV": 0.29, "0 to 0.3 eV": 0.24, "0 to 1.5 eV": 0.45}, "shares_at_the_fermi_level_percent": {"Sn 5p": 43, "Co 3d": 37, "Sn 5s": 17, "the rest": 3}, "states_at_the_fermi_level_per_eV_per_atom_of_its_element": {"Co 3d": 0.63, "Sn 5s": 0.074, "Sn 5p": 0.18}}, "ground_state": {"method": "r²SCAN", "program": "our DFT code", "energy_above_hull_meV_per_atom": 105, "magnetic_order": "none"}, "notes_on_the_results": {"notes": ["Within 1.5 eV of the Fermi level the density of states, per eV and atom and averaged over about 0.1 eV, is highest (1.79) at the lower end of that range. Within 1.5 eV of the Fermi level it is lowest (0.18) at +0.20 eV.", "The remaining notes are on the crystal's structure and ground state.", "Another structure of this formula, one built by analogy with a form of RhSn₄, in space group I4_1/acd, lies 18 meV per atom below the crystal."]}, "run_times": {"this_property": ["Our DFT code, r²SCAN single point with density of states (15 atoms, 144 k-points, 968-point k-mesh for the density of states): 61 s on 16 vCPUs (AMD EPYC)."]}}